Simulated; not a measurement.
{"formula": "C22H18N4O2S2", "space_group": "P-1", "property": "electric field gradients and quadrupole couplings", "method": {"name": "r²SCAN+rVV10", "program": "dft", "known_error": "In our tests on 74 crystals, 83 quadrupole couplings of various elements lay typically 10% from the measured ones, and within 25% four times in five, though small ones can be far off."}, "notes": ["The gradients are for atoms at rest. Vzz is the tensor's principal value of largest size. A coupling is the size of eQVzz/h, for the isotope's tabulated quadrupole moment Q (Stone, IAEA, INDC(NDS)-0833, 2021). A site's number counts its element's sites in the structure's order.", "Our tests had no ²H, and no ¹⁴N in a molecule. Where water or a CH₃, NH₃ or NH₄ group turns, a measured coupling is an average, and can be far smaller.", "The remaining notes are on the crystal's structure and ground state.", "In a crystal of molecules, the gap in r²SCAN+rVV10 was typically 35 to 45% narrower than by G₀W₀ in our tests."], "caution": "Some of these results are doubtful; see the notes after them.", "structure": {"cell": {"a": 5.467, "b": 7.943, "c": 11.272, "alpha": 77.95, "beta": 90, "gamma": 92.02}, "sites": [["C", "2i", 0.0069, 0.2978, 0.4075], ["C", "2i", 0.0118, 0.3302, 0.9861], ["C", "2i", 0.087, 0.1501, 0.6503], ["C", "2i", 0.1171, 0.7512, 0.383], ["C", "2i", 0.1574, 0.6771, 0.5045], ["C", "2i", 0.1666, 0.6257, 0.9398], ["C", "2i", 0.1808, 0.4554, 0.9263], ["C", "2i", 0.2125, 0.201, 0.4402], ["C", "2i", 0.251, 0.1273, 0.5615], ["C", "2i", 0.3746, 0.4178, 0.844], ["C", "2i", 0.3813, 0.8201, 0.1998], ["H", "2i", 0.0144, 0.1986, 0.9737], ["H", "2i", 0.0275, 0.6468, 0.6871], ["H", "2i", 0.1163, 0.0908, 0.7444], ["H", "2i", 0.297, 0.7226, 0.8924], ["H", "2i", 0.3168, 0.6006, 0.5298], ["H", "2i", 0.3399, 0.1831, 0.3708], ["H", "2i", 0.3481, 0.591, 0.3116], ["H", "2i", 0.41, 0.0508, 0.5881], ["H", "2i", 0.3959, 0.1686, 0.9452], ["O", "2i", 0.458, 0.5307, 0.7609], ["N", "2i", 0.2828, 0.7132, 0.2965], ["N", "2i", 0.4525, 0.2514, 0.8671], ["S", "2i", 0.3269, 0.0303, 0.1555]], "relaxed_in": "r²SCAN+rVV10", "starting_structure": "a measured one from the Crystallography Open Database"}, "values": {"sites": {"C1": {"Vzz_1e21_V_per_m2": 2.95, "asymmetry": 0.13}, "C2": {"Vzz_1e21_V_per_m2": 3.17, "asymmetry": 0.13}, "C3": {"Vzz_1e21_V_per_m2": 2.69, "asymmetry": 0.24}, "C4": {"Vzz_1e21_V_per_m2": -3.03, "asymmetry": 0.4}, "C5": {"Vzz_1e21_V_per_m2": 2.56, "asymmetry": 0.29}, "C6": {"Vzz_1e21_V_per_m2": 3.41, "asymmetry": 0.17}, "C7": {"Vzz_1e21_V_per_m2": 2.41, "asymmetry": 0.63}, "C8": {"Vzz_1e21_V_per_m2": 3.2, "asymmetry": 0.01}, "C9": {"Vzz_1e21_V_per_m2": 2.97, "asymmetry": 0.13}, "C10": {"Vzz_1e21_V_per_m2": 3.34, "asymmetry": 0.73}, "C11": {"Vzz_1e21_V_per_m2": -2.22, "asymmetry": 0.93}, "H1": {"Vzz_1e21_V_per_m2": 2.81, "asymmetry": 0.07, "isotope": "2H", "quadrupole_coupling_size_MHz": 0.194, "highest_NQR_line_MHz": 0.149}, "H2": {"Vzz_1e21_V_per_m2": 2.91, "asymmetry": 0.05, "isotope": "2H", "quadrupole_coupling_size_MHz": 0.201, "highest_NQR_line_MHz": 0.153}, "H3": {"Vzz_1e21_V_per_m2": 2.91, "asymmetry": 0.07, "isotope": "2H", "quadrupole_coupling_size_MHz": 0.201, "highest_NQR_line_MHz": 0.154}, "H4": {"Vzz_1e21_V_per_m2": 2.75, "asymmetry": 0.05, "isotope": "2H", "quadrupole_coupling_size_MHz": 0.19, "highest_NQR_line_MHz": 0.145}, "H5": {"Vzz_1e21_V_per_m2": 2.89, "asymmetry": 0.07, "isotope": "2H", "quadrupole_coupling_size_MHz": 0.2, "highest_NQR_line_MHz": 0.153}, "H6": {"Vzz_1e21_V_per_m2": 2.86, "asymmetry": 0.07, "isotope": "2H", "quadrupole_coupling_size_MHz": 0.198, "highest_NQR_line_MHz": 0.152}, "H7": {"Vzz_1e21_V_per_m2": 2.88, "asymmetry": 0.2, "isotope": "2H", "quadrupole_coupling_size_MHz": 0.199, "highest_NQR_line_MHz": 0.159}, "H8": {"Vzz_1e21_V_per_m2": 2.88, "asymmetry": 0.06, "isotope": "2H", "quadrupole_coupling_size_MHz": 0.199, "highest_NQR_line_MHz": 0.152}, "H9": {"Vzz_1e21_V_per_m2": 3.05, "asymmetry": 0.2, "isotope": "2H", "quadrupole_coupling_size_MHz": 0.211, "highest_NQR_line_MHz": 0.168}, "O": {"Vzz_1e21_V_per_m2": -15.3, "asymmetry": 0.12, "isotope": "17O", "quadrupole_coupling_size_MHz": 9.44, "highest_NQR_line_MHz": 2.82}, "N1": {"Vzz_1e21_V_per_m2": -5.98, "asymmetry": 0.59, "Vzz_axis": "at 87° to the line to its nearest atom, an H", "isotope": "14N", "quadrupole_coupling_size_MHz": 2.96, "highest_NQR_line_MHz": 2.66}, "N2": {"Vzz_1e21_V_per_m2": -6.68, "asymmetry": 0.45, "Vzz_axis": "at 90° to the line to its nearest atom, an H", "isotope": "14N", "quadrupole_coupling_size_MHz": 3.3, "highest_NQR_line_MHz": 2.85}, "S": {"Vzz_1e21_V_per_m2": 20.4, "asymmetry": 0.84, "isotope": "33S", "quadrupole_coupling_size_MHz": 34.2, "highest_NQR_line_MHz": 19.0}}}, "ground_state": {"method": "r²SCAN+rVV10", "program": "dft", "energy_above_hull_meV_per_atom": 194, "magnetic_order": "none"}, "notes_on_the_results": {"notes": ["By Löwdin's projections, N1's p orbital along the axis of Vzz holds 1.54 electrons, and the two across it 1.25 each on average; N2's p orbital along the axis of Vzz holds 1.56 electrons, and the two across it 1.24 each on average. These counts move charge from anions to cations, so they compare only between sites with like neighbours, and to about 0.03 electron. In our tests such counts followed large changes of a gradient, but not always those of about 10%.", "Where the asymmetry is near 1, Vzz's sign and axis say little.", "The remaining notes are on the crystal's structure and ground state.", "Its volume ends 6% smaller than in the measured structure from which it began. The calculation leaves out thermal and zero-point expansion."]}, "run_times": {"this_property": ["r²SCAN+rVV10 single point with electric field gradients (48 atoms, 96 k-points): 23 s on 16 vCPUs (AMD EPYC).", "r²SCAN+rVV10 single point (48 atoms, 96 k-points): 37 s on 16 vCPUs (AMD EPYC).", "Together these used 16 vCPU-minutes."]}}